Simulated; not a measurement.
{"series": "Guests making the same hops into vacancies of amorphous Ni₅₅W₄₅, in which only the guest changes", "guest": "Re", "host": "amorphous Ni₅₅W₄₅", "what": "One Re atom on a site of Ni or W, hopping into a vacancy of that site's element beside it. A real glass needn't diffuse by vacancies, which can close up, above all when it's warm.", "method": "Plane-wave PAW DFT in our DFT code, in neutral cells at the host's own lattice, with a Gaussian smearing of 0.1 eV and no vibrational terms. r²SCAN relaxed the atoms to about 0.025 eV/Å, and ran climbing-image elastic bands to 0.06, at the one k-point (¼, ¼, ¼) and without the program's default test that a top has only one unstable direction. Its energies are single points with a search for lower electronic states, on a shifted 2×2×2 mesh, with a smooth cutoff centred on 510 eV, and are extrapolated to no smearing. PBEsol and RPBE have the same structures, scaled to the host's volume in that functional, with no relaxation or search of their own, so a very low barrier can come out negative. They start from r²SCAN's state, or for a foreign guest from V to Ni afresh, with a moment on it.", "search": "The learned potential PET-MAD-S 1.6 tried 24 random vacancies, each with up to three of its nearest like atoms. 18 stayed open at both ends of a hop with a barrier, and each took its easiest such hop. r²SCAN ran 12 of them for the host's own atom, and these are among those that it confirmed. So they aren't a fair sample of all its sites, and probably favour that atom over a guest. A guest starts from that atom's band. The potential also relaxed three bowed paths for it, and r²SCAN ran the lowest that went another way, if that was about as low. Other neighbours' hops, and the vacancy's way back round the guest, weren't tried.", "definitions": "The substitution energy is that of exchanging a host atom for the guest, with both elements as reservoirs. It and the binding count from any lower state to which the host relaxed once its atom was put back (host_settled_by_eV). A vacancy's formation energy is against its own element too. The binding is positive where the guest makes the vacancy cheaper to form. The barrier is the path's top over its start. The activation over the host's own atom is the guest's barrier, less that atom's on the same hop and less the binding. An element's reference is its crystal, relaxed in each functional: hexagonal close-packed Re; face-centred cubic Ni (μB an atom: 0.7 in r²SCAN, 0.6 in PBEsol, 0.7 in RPBE); body-centred cubic W. A rate is (kT/h) exp(−barrier/kT), with that prefactor assumed, for a guest that is already at the start. It ignores the hop back, and so is no rate of diffusion. Neighbours lie within 0.45 Å of the sum of the two covalent radii. Charges and volumes are Bader's, and are null where the program warned of unstable basins at or beside the guest, and for Be, whose charges proved erratic. Moments are Hirshfeld's, and in a host that is otherwise no magnet a small one on the cell alone may be an artefact. atoms_near lists those within 3.6 Å of the guest, by their x, y and z from it in Å. band is at the one k-point, and gives each image's distance of the guest from its start in Å, and its energy in eV. Of the other bands, an unfinished one was usually stopped as too high, so its top is no saddle, and one to no well ends under 0.05 eV below its top. band's_warnings are the program's own codes. estimated_change_at_a_relaxed_volume_eV comes from the pressures and the bulk modulus, and isn't included in any value.", "lab_check": "This missed its check. In 14 cases in glasses of metals alone, changes between guests in the main method's mean activation over the host's own atom were set against those in measured activation energies of diffusion (Hahn et al., 1987; Dörner and Mehrer, 1991; Sharma et al., 1994; Faupel et al., 2003). They were off by a mean of 0.28 eV, or 99% of their measured size, and 3 of the 6 over 0.3 eV had the right sign. No barrier, binding, substitution energy or vacancy's energy was checked by itself.", "known_errors": "Sites differ, and one guest's barriers in one host scatter by a median 60% of their mean. A missed path leaves a barrier too high. Twice as many bowed paths from another seed moved 48 barriers by a mean of 0.000 eV (0.0% of their mean size). Going from the one k-point to the mesh moved 1309 barriers of voids and vacancies by a mean of 0.05 eV (5% of their mean size), and a 3×3×3 mesh then moved 16 voids' barriers by a mean of 0.02 eV (1% of their mean size). VASP's r²SCAN, on the same structures, differed from 23 barriers by a mean of 0.005 eV (0.5% of their mean size). The test of a top's order left 13 voids' barriers unchanged, 12 of them in metallic glasses. Three more, in trial cells of nitrides, gave no comparison, as the repeat found a lower start. No larger cell was tried.", "the_host": {"cells": "3 periodic cells with no surface, chosen from four or five for a low energy and no strong Bragg peak, though so small a cell can be partly ordered or demixed. Learned potentials quenched them from the melt (NEP89, under 1 GPa, at about 2 and 30 K/ps; PET-MAD-S 1.6 at about 60 K/ps). The learned PET-MAD-S 1.6 annealed each briefly and kept whichever of 520 or more local disturbances, swaps of unlike atoms among them, lowered it, and r²SCAN relaxed it to about zero stress. Such a glass can still settle further, and a deposited film can be more porous, less pure or crystalline.", "atoms_in_a_cell": {"Ni": 55, "W": 45}, "in_r²SCAN_without_spin": {"density_g_cm3": 14.75, "one_cell's_rough_bulk_modulus_GPa": 280, "states_at_the_Fermi_level_per_eV_and_atom": 0.85, "mean_Bader_charges_e": {"Ni": -0.38, "W": 0.46}}}, "over_the_hops": {"on_Ni_sites": {"substitution_energy_eV": {"count": 3, "mean": {"r²SCAN": 0.25, "PBEsol": 0.38, "RPBE": 0.29}, "r²SCAN's_range": [-0.02, 0.39], "r²SCAN's_standard_error": 0.14, "methods'_agreement_beyond_0.05_eV": {"on_each_member's_sign": {"agree": 2, "disagree": 0, "too_close_to_tell": 1}, "on_each_pair's_order": {"agree": 2, "disagree": 0, "too_close_to_tell": 1}}}, "binding_to_the_vacancy_eV": {"count": 2, "mean": {"r²SCAN": 0.0, "PBEsol": -0.03, "RPBE": -0.01}, "r²SCAN's_range": [-0.12, 0.11], "r²SCAN's_standard_error": 0.11, "methods'_agreement_beyond_0.05_eV": {"on_each_member's_sign": {"agree": 2, "disagree": 0}, "on_each_pair's_order": {"agree": 1, "disagree": 0}}}, "barrier_eV": {"count": 1, "mean": {"r²SCAN": 0.42, "PBEsol": 0.36, "RPBE": 0.38}, "methods'_agreement_beyond_0.05_eV": {"on_each_member's_sign": {"agree": 1, "disagree": 0}}}, "activation_over_the_host's_own_atom_eV": {"count": 1, "mean": {"r²SCAN": 0.01, "PBEsol": 0.05, "RPBE": 0.09}, "methods'_agreement_beyond_0.05_eV": {"on_each_member's_sign": {"agree": 0, "disagree": 0, "too_close_to_tell": 1}}}}, "on_W_sites": {"substitution_energy_eV": {"count": 1, "mean": {"r²SCAN": -0.12, "PBEsol": -0.02, "RPBE": -0.05}, "methods'_agreement_beyond_0.05_eV": {"on_each_member's_sign": {"agree": 0, "disagree": 0, "too_close_to_tell": 1}}}, "binding_to_the_vacancy_eV": {"count": 1, "mean": {"r²SCAN": -0.02, "PBEsol": -0.01, "RPBE": 0.0}, "methods'_agreement_beyond_0.05_eV": {"on_each_member's_sign": {"agree": 0, "disagree": 0, "too_close_to_tell": 1}}}, "barrier_eV": {"count": 1, "mean": {"r²SCAN": 1.07, "PBEsol": 1.05, "RPBE": 1.03}, "methods'_agreement_beyond_0.05_eV": {"on_each_member's_sign": {"agree": 1, "disagree": 0}}}, "activation_over_the_host's_own_atom_eV": {"count": 1, "mean": {"r²SCAN": 0.13, "PBEsol": 0.13, "RPBE": 0.12}, "methods'_agreement_beyond_0.05_eV": {"on_each_member's_sign": {"agree": 1, "disagree": 0}}}}}, "hops": [{"hop": 1, "cell": 2, "between_sites_of": "Ni", "barrier_eV": {"r²SCAN": 0.42, "PBEsol": 0.36, "RPBE": 0.38}, "end_over_start_eV": {"r²SCAN": -0.78, "PBEsol": -0.84, "RPBE": -0.75}, "substitution_energy_eV": {"r²SCAN": 0.39, "PBEsol": 0.52, "RPBE": 0.39}, "binding_to_the_vacancy_eV": {"r²SCAN": 0.11, "PBEsol": 0.07, "RPBE": 0.06}, "activation_over_the_host's_own_atom_eV": {"r²SCAN": 0.01, "PBEsol": 0.05, "RPBE": 0.09}, "barrier_of_the_host's_own_atom_eV": {"r²SCAN": 0.3, "PBEsol": 0.24, "RPBE": 0.23}, "vacancy's_formation_energy_with_no_guest_eV": {"r²SCAN": 2.0, "PBEsol": 2.16, "RPBE": 1.98}, "log10_of_the_hop's_rate_per_s": {"100 °C": {"r²SCAN": 7.2, "PBEsol": 8.0, "RPBE": 7.7, "spread": 0.8}, "400 °C": {"r²SCAN": 10.0, "PBEsol": 10.5, "RPBE": 10.3, "spread": 0.5}}, "in_r²SCAN": {"with_no_vacancy": {"distance_from_the_site_Å": 0.1, "neighbours": {"Ni": {"count": 5, "shortest_Å": 2.45, "mean_Å": 2.55}, "W": {"count": 7, "shortest_Å": 2.51, "mean_Å": 2.79}}, "charge_e": -0.42, "volume_Å³": 15.8, "moment_μB": 0.0}, "at_the_start": {"neighbours": {"Ni": {"count": 5, "shortest_Å": 2.45, "mean_Å": 2.69}, "W": {"count": 7, "shortest_Å": 2.51, "mean_Å": 2.76}}, "charge_e": -0.43, "volume_Å³": 16.9, "moment_μB": 0.0, "atoms_near": "Ni -2.32 -0.77 0.12; W 0.60 2.40 0.43; Ni 0.98 -2.24 0.59; Ni 1.54 -1.35 -1.56; W -1.69 1.44 -1.34; W 2.11 0.11 1.52; W 0.63 0.95 -2.49; W -0.95 -1.74 -1.92; Ni 2.55 0.93 -0.77; W -1.87 1.36 1.63; Ni 0.34 1.12 2.88; W -1.28 -2.97 0.53"}, "at_the_top": {"neighbours": {"Ni": {"count": 4, "shortest_Å": 2.39, "mean_Å": 2.6}, "W": {"count": 7, "shortest_Å": 2.55, "mean_Å": 2.82}}, "charge_e": -0.39, "volume_Å³": 17.6, "moment_μB": 0.0, "atoms_near": "Ni -2.25 -0.57 -0.59; W 2.43 0.30 0.69; W -1.66 1.65 1.09; Ni 1.32 -2.22 -0.30; W 0.94 2.47 -0.13; Ni 0.69 1.21 2.29; Ni 1.73 -0.70 -1.98; W -1.23 1.50 -1.91; W -1.01 -2.74 -0.13; W -0.69 -1.42 -2.51; W -2.81 -0.63 1.72"}, "moving_most_across_the_top": "the guest", "at_the_end": {"neighbours": {"Ni": {"count": 5, "shortest_Å": 2.53, "mean_Å": 2.65}, "W": {"count": 8, "shortest_Å": 2.61, "mean_Å": 2.91}}, "charge_e": -0.25, "volume_Å³": 17.0, "moment_μB": 0.0}, "jump_Å": 2.16, "neighbours_left_behind": 5, "other_atoms_that_moved_over_1_Å": [], "band": [[0.0, 0.0], [0.1, 0.05], [0.3, 0.16], [0.8], [1.2, 0.19], [1.6, -0.22], [2.0, -0.57], [2.2, -0.73]], "moved_with_spin": false, "rise_in_the_cell's_pressure_from_start_to_top_GPa": -0.18, "estimated_change_at_a_relaxed_volume_eV": {"barrier": 0.0}}}, {"hop": 2, "cell": 2, "between_sites_of": "W", "barrier_eV": {"r²SCAN": 1.07, "PBEsol": 1.05, "RPBE": 1.03}, "end_over_start_eV": {"r²SCAN": 0.56, "PBEsol": 0.55, "RPBE": 0.55}, "substitution_energy_eV": {"r²SCAN": -0.12, "PBEsol": -0.02, "RPBE": -0.05}, "binding_to_the_vacancy_eV": {"r²SCAN": -0.02, "PBEsol": -0.01, "RPBE": 0.0}, "activation_over_the_host's_own_atom_eV": {"r²SCAN": 0.13, "PBEsol": 0.13, "RPBE": 0.12}, "barrier_of_the_host's_own_atom_eV": {"r²SCAN": 0.96, "PBEsol": 0.93, "RPBE": 0.91}, "vacancy's_formation_energy_with_no_guest_eV": {"r²SCAN": 1.84, "PBEsol": 1.93, "RPBE": 1.64}, "log10_of_the_hop's_rate_per_s": {"100 °C": {"r²SCAN": -1.6, "PBEsol": -1.3, "RPBE": -1.1, "spread": 0.5}, "400 °C": {"r²SCAN": 5.1, "PBEsol": 5.3, "RPBE": 5.4, "spread": 0.3}}, "in_r²SCAN": {"with_no_vacancy": {"distance_from_the_site_Å": 0.1, "neighbours": {"Ni": {"count": 5, "shortest_Å": 2.51, "mean_Å": 2.78}, "W": {"count": 9, "shortest_Å": 2.61, "mean_Å": 2.91}}, "charge_e": -0.29, "volume_Å³": 16.9, "moment_μB": 0.0}, "at_the_start": {"neighbours": {"Ni": {"count": 6, "shortest_Å": 2.56, "mean_Å": 2.8}, "W": {"count": 8, "shortest_Å": 2.58, "mean_Å": 2.92}}, "volume_Å³": 17.7, "moment_μB": 0.0, "atoms_near": "Ni -1.72 -1.87 -0.31; W 2.33 1.10 0.10; Ni 0.04 2.62 0.11; W 0.12 1.20 2.35; Ni 0.68 1.57 -2.02; Ni 1.59 -1.10 1.87; W 0.14 -1.68 -2.16; W -2.25 0.14 1.63; W -0.69 -1.83 2.34; W 0.48 -3.04 0.19; Ni -1.56 0.99 -2.50; Ni 2.36 -0.21 -2.15; W 2.65 -1.80 -0.35; W -3.13 0.18 -0.77"}, "at_the_top": {"neighbours": {"Ni": {"count": 6, "shortest_Å": 2.45, "mean_Å": 2.74}, "W": {"count": 6, "shortest_Å": 2.59, "mean_Å": 2.89}}, "charge_e": -0.12, "volume_Å³": 18.1, "moment_μB": 0.0, "atoms_near": "Ni 1.54 1.88 0.30; Ni 1.65 0.44 -1.85; Ni -0.72 -0.10 -2.46; W -2.33 -1.02 -0.49; W 1.04 0.03 2.44; W -1.43 -1.11 2.02; Ni -0.57 -2.72 0.01; Ni -2.33 1.31 -1.20; W 2.94 -0.26 0.40; W 0.00 2.32 -2.01; Ni -2.78 1.01 1.16; Ni -1.31 3.02 0.11; W 1.15 -2.56 -1.83; Ni -1.13 1.24 2.92"}, "moving_most_across_the_top": "the guest", "at_the_end": {"neighbours": {"Ni": {"count": 8, "shortest_Å": 2.45, "mean_Å": 2.68}, "W": {"count": 4, "shortest_Å": 2.63, "mean_Å": 2.72}}, "charge_e": -0.09, "volume_Å³": 17.1, "moment_μB": 0.0}, "jump_Å": 2.26, "neighbours_left_behind": 8, "other_atoms_that_moved_over_1_Å": [], "band": [[0.0, 0.0], [0.2, 0.05], [0.6, 0.36], [1.0, 0.76], [1.5, 1.1], [2.0, 0.83], [2.3, 0.7]], "moved_with_spin": false, "rise_in_the_cell's_pressure_from_start_to_top_GPa": 0.32, "estimated_change_at_a_relaxed_volume_eV": {"barrier": 0.02}}}, {"hop": 3, "cell": 3, "between_sites_of": "Ni", "no_barrier": "From both sites the guest relaxed to within 1 Å of one place, so it makes no hop between them.", "substitution_energy_eV": {"r²SCAN": -0.02, "PBEsol": 0.08, "RPBE": 0.07}, "binding_to_the_vacancy_eV": {"r²SCAN": -0.12, "PBEsol": -0.14, "RPBE": -0.07}, "barrier_of_the_host's_own_atom_eV": {"r²SCAN": 1.86, "PBEsol": 1.93, "RPBE": 1.76}, "vacancy's_formation_energy_with_no_guest_eV": {"r²SCAN": 0.44, "PBEsol": 0.55, "RPBE": 0.38}, "in_r²SCAN": {"with_no_vacancy": {"distance_from_the_site_Å": 0.1, "neighbours": {"Ni": {"count": 7, "shortest_Å": 2.47, "mean_Å": 2.65}, "W": {"count": 7, "shortest_Å": 2.61, "mean_Å": 2.86}}, "charge_e": -0.26, "volume_Å³": 16.0, "moment_μB": 0.0}, "at_the_start": {"neighbours": {"Ni": {"count": 6, "shortest_Å": 2.5, "mean_Å": 2.71}, "W": {"count": 7, "shortest_Å": 2.49, "mean_Å": 2.78}}, "charge_e": -0.36, "volume_Å³": 16.5, "moment_μB": 0.0, "atoms_near": "W 1.70 1.03 1.50; Ni -1.91 0.80 -1.40; Ni 1.21 -1.58 -1.60; Ni 2.34 0.41 -0.97; Ni 0.29 0.54 -2.51; W 0.59 -2.54 0.63; W -2.26 -1.48 0.25; W -2.33 0.82 1.31; W 0.76 2.46 -1.15; Ni -0.53 2.70 0.85; W -0.35 -1.17 2.64; W -1.20 -1.78 -2.14; Ni -0.46 1.36 2.82"}}}, {"hop": 4, "cell": 3, "between_sites_of": "Ni", "no_barrier": "The guest hardly rests at its start, as its path rises by under 0.05 eV, on the band or in the single points.", "no_binding": "The pair falls from its start with hardly any barrier, so that is no resting place.", "substitution_energy_eV": {"r²SCAN": 0.38, "PBEsol": 0.54, "RPBE": 0.39}, "barrier_of_the_host's_own_atom_eV": {"r²SCAN": 0.22, "PBEsol": 0.19, "RPBE": 0.18}, "vacancy's_formation_energy_with_no_guest_eV": {"r²SCAN": 1.72, "PBEsol": 1.87, "RPBE": 1.65}, "host_settled_by_eV": {"r²SCAN": 0.02}, "in_r²SCAN": {"with_no_vacancy": {"distance_from_the_site_Å": 0.2, "neighbours": {"Ni": {"count": 7, "shortest_Å": 2.37, "mean_Å": 2.6}, "W": {"count": 5, "shortest_Å": 2.46, "mean_Å": 2.67}}, "charge_e": -0.32, "volume_Å³": 15.5, "moment_μB": 0.0}, "at_the_start": {"neighbours": {"Ni": {"count": 6, "shortest_Å": 2.41, "mean_Å": 2.56}, "W": {"count": 5, "shortest_Å": 2.43, "mean_Å": 2.79}}, "charge_e": -0.23, "volume_Å³": 16.2, "moment_μB": 0.0, "atoms_near": "Ni -1.67 1.71 -0.27; W -0.36 -2.32 0.65; Ni 0.78 2.32 0.24; Ni 1.39 -1.41 -1.48; W 0.08 0.85 -2.34; W 0.73 0.35 2.39; Ni -1.92 -0.04 1.70; Ni 1.92 -1.62 0.87; Ni -2.51 -1.19 -0.20; W -1.23 -1.49 -2.21; W -1.15 2.54 2.21"}}}], "run_times": ["r²SCAN relaxations and elastic bands in our DFT code, for a hop into a vacancy, 4 runs (99 atoms): 25 to 39 s each on one H200.", "searches for lower electronic states, and single points in r²SCAN, PBEsol and RPBE, in our DFT code, 6 runs (99 to 100 atoms): 46 to 142 s each on one H200.", "a search for paths on the learned potential PET-MAD-S 1.6, 4 runs (99 atoms): 58 to 666 s each on 4 vCPUs (AMD EPYC).", "r²SCAN relaxations and elastic bands in our DFT code, for a hop into a vacancy, 4 runs (99 atoms): 25 to 39 s each on one H100.", "searches for lower electronic states, and single points in r²SCAN, PBEsol and RPBE, in our DFT code, 10 runs (99 to 100 atoms): 39 to 138 s each on one H100.", "r²SCAN relaxations in our DFT code, of a guest on the host's site, 4 runs (100 atoms): 117 to 213 s each on 8 vCPUs (AMD EPYC 9755).", "r²SCAN relaxation of an element's crystal in our DFT code, 3 runs (1 to 2 atoms): 7 to 13 s each on 8 vCPUs (AMD EPYC).", "PBEsol relaxation of an element's crystal in our DFT code, 3 runs (1 to 2 atoms): 7 to 9 s each on 8 vCPUs (AMD EPYC).", "RPBE relaxation of an element's crystal in our DFT code, 3 runs (1 to 2 atoms): 8 to 10 s each on 8 vCPUs (AMD EPYC)."]}